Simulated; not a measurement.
{"formula": "HfMn6Sn6", "space_group": "P6/mmm", "property": "dilute substitutional solute", "of": {"solute": "Cu"}, "method": {"name": "r²SCAN supercell, relaxed in a fixed cell and corrected for its strain", "program": "dft", "known_error": "In pure non-magnetic metals, plain r²SCAN missed 22 measured heats of solution by 0.13 eV on average and up to 0.5, 32 changes of volume by 0.6 Å³ and up to 3.8, with transition metals' the worst, and 18 bindings with a vacancy by 0.07 eV and up to 0.2, and all three heats at saturation were 0.3 to 0.7 eV too high; no compound was checked; no magnet was checked in this functional."}, "notes": ["One atom of Cu took the place of one of Mn or Sn or Hf in an antiferromagnetic supercell of 78 atoms that repeats every 9.6 Å, and the atoms were relaxed in the fixed cell. Each of five unlike sites was calculated.", "An element's sites are numbered in the order in which the structure lists them.", "The values leave out spin–orbit coupling.", "The remaining notes are on the crystal's structure and ground state.", "r²SCAN can give a metal moments that are too large, or that the real one lacks, and can choose the wrong order.", "r²SCAN's large moments on Mn made several metals' volumes over 5% too large in our tests."], "caution": "Some of these results are doubtful; see the notes after them.", "values": {"replaces": "Mn", "heat_of_solution_from_its_element_eV": 0.25, "chemical_potential_of_the_replaced_atom_for_that_heat_from_its_element_eV": -0.1, "heat_of_solution_at_saturation_eV": 0.41, "change_of_volume_Å3_per_solute_atom": -3.3}, "structure": {"cell": {"a": 5.544, "c": 9.123}, "sites": [["Hf", "1a", 0, 0, 0], ["Mn", "6i", 0.5, 0, 0.2449], ["Sn", "2c", "1/3", "2/3", 0], ["Sn", "2d", "1/3", "2/3", 0.5], ["Sn", "2e", 0, 0, 0.3279]], "relaxed_in": "r²SCAN", "starting_structure": "a calculated one from the Materials Project"}, "ground_state": {"method": "r²SCAN", "program": "dft", "energy_above_hull_meV_per_atom": 13, "magnetic_order": "antiferromagnetic"}, "notes_on_the_results": {"notes": ["Its heat of solution on Mn is 0.25 eV, counted from fcc Cu (space group Fm-3m). That is for the growth of the host that favours the solute most, with a chemical potential, counted from the element at 0 K, of −0.10 eV for Mn, in equilibrium with elemental Sn and solid Mn₃Sn₂ from the Materials Project. The heat would be 0.76 eV on Sn1, 0.87 eV on Sn2, 1.02 eV on Sn3 and 1.33 eV on Hf, in the growth that favours each. At saturation the heat on Mn is 0.41 eV, with chemical potentials, counted from the elements at 0 K, of −0.16 eV for Cu and −0.10 eV for Mn, in equilibrium with elemental Sn, solid Mn₃Sn₂ from the Materials Project and solid MnCuSn from our own calculations. That heat depends on how stable solid MnCuSn really is, for which only a predicted structure was used. The higher the heat at saturation, the less dissolves.", "With the Cu on Mn, relaxing moves the nearest atoms: 6 Sn by under 0.01 Å on average; 4 Mn by 0.03 Å inwards. The Cu ends 0.03 Å off the site, and as nearest neighbours has 4 Mn at 2.74 Å and 6 Sn at 2.74 to 2.92 Å. By the cell's stress and the host's bulk modulus, each atom of Cu would shrink the crystal by 3.3 Å³, or 17% of a mean atom's volume. The Cu itself has next to no moment. The cell has a net moment of 3.63 μB.", "On Sn1 the Cu would change the volume by −3.3 Å³, and has 6 Mn at 2.74 Å, 3 Sn at 2.99 Å and 3 Hf at 3.32 Å. On Sn2 it would change the volume by −4.1 Å³, and has 6 Mn at 2.80 Å and 3 Sn at 3.07 Å. On Sn3 it would change the volume by −2.0 Å³, and has 1 Hf at 2.58 Å, 6 Mn at 2.79 Å and 1 Sn at 3.41 Å. On Hf it would change the volume by +0.8 Å³, ends 0.90 Å off the site, and has 5 Sn at 2.58 to 2.92 Å and 4 Mn at 3.01 to 3.05 Å.", "No site between the atoms was calculated. Each cell was relaxed again after the Cu had been pushed 0.3 Å off its place, so that no symmetry could hold it. That lowered the cell's energy by 0.24 eV for the lone Cu on Hf, and the results above are for that form. A lower form may still have been missed. Zero-point motion and the entropy of vibrations are left out."]}, "run_times": {"this_property": ["Choice of a supercell: 1 s on 16 vCPUs (AMD EPYC).", "r²SCAN single point, 20 runs (spin-polarised): from 50 s (26 atoms, 432 k-points) to 11 min (78 atoms, 144 k-points) on 16 vCPUs, summing to 60 min.", "r²SCAN single point (78 atoms, 144 k-points, spin-polarised): 36 min on 32 vCPUs (Intel Xeon).", "r²SCAN relaxation in a fixed cell, 16 runs (78 atoms, 18 k-points, spin-polarised): from 1.8 min (4 steps) to 7.9 min (6 steps) on 16 vCPUs, summing to 68 min.", "Together these used 53 vCPU-hours.", "Its runs, timed or not, include those on the perfect crystal, but not any shared ones behind its elements' energies and its competing phases."]}}